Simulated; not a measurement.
{"formula": "YbCoGe2", "space_group": "Cmcm", "property": "optical response and colour of a metal", "method": {"name": "r²SCAN", "program": "dft", "known_error": "In our tests on 21 metals, its reflectance near 633 nm missed the measured one by 4 percentage points in the median, but by 19 to 28 in copper, TiN and AuAl₂, and in an earlier test by 38 in VN."}, "notes": ["The spectrum is that of independent particles, without local fields or spin–orbit coupling. The free electrons' damping isn't calculated, but taken as 0.1 eV. The transitions between bands are smeared by 0.1 eV, and their lifetimes, which would smooth peaks and dips, are left out.", "A reflectance is a flat surface's at normal incidence, and the colour is that of its mirror reflection in daylight. They and ε are means over polarisations. The film is free-standing and has that mean ε, and the sunlight is AM1.5G. The sphere is far smaller than the wavelength, and a value for a range is a mean over photon energy. The dip is the lowest clear local minimum from 390 to 750 nm, and its place is only rough.", "Correlation, which makes the electrons of a narrow f band heavier, is left out, so the real plasma energies are probably lower. r²SCAN misplaces the f levels of Yb, so the transitions from or to them are unreliable.", "The lowest plasmon is taken as the first energy at which ε₁ rises through zero with an ε₂ under 2, or under 5 if that zero is sharp. The strongest peak of energy loss can lie far higher. Over 8 eV ε₁ often grazes zero, so the plasmon can be many eV wide, and another zero could have counted. Its energy hasn't been tested against measurement.", "The remaining notes are on the crystal's structure and ground state.", "r²SCAN binds trivalent Yb too weakly, by about 0.6 eV for each Yb atom beyond its usual error, and divalent YbCl₂ by 0.4, in our tests against measurement. It also puts Yb's filled 4f levels too high, which narrows the gap of a compound of divalent Yb or closes it. r²SCAN puts the magnetic metals Cr, Fe and Co too low in energy beside many of their compounds, so one that has been made can seem unstable, most of all where that element is among its competing phases."], "caution": "The crystal's structure or ground state is in some doubt; see the notes after the results.", "structure": {"cell": {"a": 4.166, "b": 16.548, "c": 4.063}, "sites": [["Yb", "4c", 0, 0.1087, 0.25], ["Co", "4c", 0, 0.319, 0.25], ["Ge", "4c", 0, 0.4548, 0.25], ["Ge", "4c", 0, 0.7505, 0.25]], "relaxed_in": "r²SCAN", "starting_structure": "a calculated one from the Materials Project"}, "values": {"unscreened_plasma_energy_of_free_electrons_eV": 4.04, "least_unscreened_plasma_energy_over_polarisations_eV": 3.15, "polarisation_of_plasmon_and_onset": "along c", "lowest_plasmon_eV": 16.45, "interband_onset_eV": null, "reflectance_percent": {"450 nm": 37, "550 nm": 39, "633 nm": 47, "650 nm": 49}, "permittivity_at_633_nm": {"ε1": -2.1, "ε2": 11}, "dip_in_reflectance": {"wavelength_nm": 500, "reflectance_percent": 33}, "interband_ε2": {"0.5 eV": 70, "0.75 eV": 39, "1 eV": 27, "1.25 eV": 21, "1.5 eV": 16, "2 eV": 11, "3 eV": 11, "5 eV": 9.4}, "plasmonic_quality_−ε1/ε2_at_633_nm": 0.19, "colour_CIELAB": {"L*": 70, "a*": 8, "b*": 5, "C*": 9}, "sunlight_absorbed_by_an_opaque_piece_percent": 45, "daylight_through_a_10_nm_film_percent": 43, "width_of_hyperbolic_range_eV": 0.0, "absorption_of_a_small_sphere_in_water_um2_per_um3": {"400 to 700 nm": 19, "700 to 1350 nm": 7.8}, "mean_interband_ε2_from_800_to_2500_nm": 32}, "ground_state": {"method": "r²SCAN", "program": "dft", "energy_above_hull_meV_per_atom": 13, "magnetic_order": "none"}, "notes_on_the_results": {"notes": ["The free electrons' plasma energy is 4.04 eV (4.1 along a, 3.2 along b and 4.7 along c). The plasmon is given for light polarised along c, where the crystal conducts best. That polarisation's ε₁ first rises through zero at 2.24 eV, but with an ε₂ of 8.7 that is too damped to count as a plasmon. The lowest zero that is sharp, or has little loss, is the plasmon at 16.45 eV.", "Up to 8 eV, the mean ε₂ of the transitions between bands has a local peak of 12 at 3.5 eV. For light polarised along c, the ε₂ of the transitions between bands is already over 1 at 0.3 eV, the lowest energy that is looked at, so no onset is given. A clear window, in which it stays under 1 just above the plasmon, is looked for only where the plasmon lies under 5 eV.", "At 633 nm, by axis, ε is −0.51 + 8.6i along a, −4.5 + 15i along b and −1.3 + 10i along c. Depending on the polarisation, it reflects 41% along a, 56% along b and 46% along c, a contrast of 15 points.", "Between 0.5 and 5 eV, a small sphere of it in water absorbs with its most prominent peak at 2.27 eV, where its cross-section for each volume is 23 μm² per μm³ and ε is 0.50 + 8.3i for the polarisation that absorbs most. By 5 eV that cross-section has risen further, to 47. The sphere's plasmon needs ε₁ near −3.5 and a small ε₂.", "From 3.69 eV to 5.11 eV, ε₁ is negative for one polarisation and positive for another, and that is the widest of several such stretches. But to count as hyperbolic it has to be larger in size than ε₂ in both, and no such range is 0.05 eV wide. Within that stretch it comes nearest at 4.40 eV, where ε is 3.9 + 9.3i along a, −1.5 + 9.1i along b and −0.62 + 10i along c.", "The remaining notes are on the crystal's structure and ground state.", "Learned potentials relaxed some other structures of this formula and put them higher, and DFT didn't calculate them, so one may still be lower.", "Spin–orbit coupling takes the ground state's density of states at the Fermi level from 0.86 to 1.45 per eV per atom. So large a change may come from a sharp peak, and is then unreliable."]}, "run_times": {"this_property": ["r²SCAN single point with independent-particle optics (8 atoms, 448 k-points, 62 empty bands): 47 min on 4 vCPUs (AMD EPYC)."]}}